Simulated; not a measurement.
{"formula": "YAuZn3", "space_group": "P2_1/m", "property": "Mössbauer parameters", "of": {"nucleus": "197Au"}, "method": {"name": "r²SCAN", "program": "dft", "known_error": "Those of linear gold(I) were 11 to 38% too small, and those of square-planar gold(III) up to 1.9 mm/s off, most of all where the measured one is near zero."}, "notes": ["Spin–orbit coupling is left out, which can move the gradients at and beside Au. In our tests it moved some heavy elements' by next to nothing, and Bi's in Bi₂Se₃ by over half.", "The line was fitted to shifts from −1.47 to +2.45 mm/s, so one outside that range may be further off."], "values": {"sites": {"Au": {"isomer_shift_mm_per_s": null, "quadrupole_splitting_mm_per_s": 1.36, "Vzz_1e21_V_per_m2": 11.7, "asymmetry": 0.8, "Vzz_axis": "along b"}}}, "structure": {"cell": {"a": 5.628, "b": 5.309, "c": 5.992, "beta": 91.44}, "sites": [["Y", "2e", 0.1576, 0.25, 0.1635], ["Au", "2e", 0.6493, 0.25, 0.9539], ["Zn", "2e", 0.9431, 0.25, 0.6151], ["Zn", "4f", 0.3436, 0.0044, 0.6607]], "relaxed_in": "r²SCAN", "starting_structure": "a calculated one from the Alexandria database"}, "ground_state": {"method": "r²SCAN", "program": "dft", "energy_above_hull_meV_per_atom": 39, "magnetic_order": "none"}, "notes_on_the_results": {"notes": ["The parameters are for atoms at rest. Velocities are for the γ ray of 77.3 keV. The splitting has the sign of eQVzz, for the ground level's tabulated quadrupole moment Q of +547 mb (Stone, IAEA, INDC(NDS)-0833, 2021).", "At Au the isomer shift comes out as +4.62 mm/s.", "By Löwdin's projections in the DFT code, Au's d orbitals hold 9.65 electrons, and dxy + dx²−y² − (dxz + dyz)/2 − dz² is +0.03, with z along the axis of Vzz. These counts move charge from anions to cations, so they compare only between sites with like neighbours, and to about 0.03 electron. A positive imbalance makes Vzz more positive, but uneven p orbitals, which aren't counted, often outweigh it.", "The isomer shift is against a source in Pt, from the density at the nucleus by a straight line that is fitted to the measured shifts of 12 sites. It misses those by nearly a fifth of their range, so the shift isn't given as a value."]}, "run_times": {"this_property": ["r²SCAN single point with electric field gradients (10 atoms, 2,200 k-points): 88 s on 16 vCPUs (Intel Xeon).", "r²SCAN single point with electric field gradients on a coarser k-mesh as a check (10 atoms, 1,080 k-points): 1.9 min on 4 vCPUs (Intel Xeon).", "r²SCAN single point (10 atoms, 504 k-points): 19 s on 16 vCPUs (AMD EPYC).", "Together these used 36 vCPU-minutes."]}}